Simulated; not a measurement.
{"formula": "ZnFeSi2O6", "space_group": "C2/c", "property": "refractive index and optical absorption", "method": {"name": "r²SCAN+U by independent particles, moved to HSE06's gap, without excitons, local fields, phonons or spin–orbit coupling", "program": "dft", "known_error": "We have no test on magnets, and in our tests on 54 other crystals with direct gaps over 1.2 eV, it missed the refractive index measured below the gap by 3% on average."}, "notes": ["In a magnet one shift for all transitions is crude, and those within an ion's own shell, which colour many such crystals, are missing.", "The onsets share the error of HSE06's gap. In our tests on 44 magnetic insulators of 3d metals, HSE06 missed the measured gap, mostly an edge of absorption, by 0.7 eV on average, and was usually too wide.", "The remaining notes are on the crystal's structure and ground state.", "In our tests on oxides, the gap in r²SCAN with a U missed measured ones by 0.5 eV on average, and was about as often too wide as too narrow.", "r²SCAN+U can choose the wrong magnetic order, or give one to a crystal that really has none."], "values": {"refractive_index_at_long_wavelengths": 1.72, "electronic_permittivity": 2.97, "refractive_index_at_589_nm": 1.74, "refractive_index_at_589_nm_by_polarisation": {"at 8° from a": 1.72, "along b": 1.73, "nearly perpendicular to the ab plane": 1.77}, "birefringence_at_long_wavelengths": 0.048, "birefringence_at_589_nm": 0.051, "abbe_number": 53, "onset_of_direct_absorption_at_1_per_μm_eV": 5.32, "onset_above_band_gap_eV": 2.14, "onset_of_direct_absorption_at_10_per_μm_eV": 6.37, "direct_absorption_at_589_nm_per_μm": 0, "efficiency_of_an_ideal_solar_cell_0.5_μm_thick_by_direct_absorption_percent": 0.0}, "structure": {"cell": {"a": 9.813, "b": 9.372, "c": 5.294, "beta": 111.43}, "sites": [["Zn", "4e", 0, 0.236, 0.25], ["Fe", "4e", 0, 0.8976, 0.25], ["Si", "8f", 0.196, 0.416, 0.7282], ["O", "8f", 0.1196, 0.2644, 0.6213], ["O", "8f", 0.1249, 0.0876, 0.1497], ["O", "8f", 0.1453, 0.4734, 0.9716]], "relaxed_in": "r²SCAN+U (U = 2.5 eV on Fe)", "starting_structure": "a calculated one from the Materials Project"}, "ground_state": {"method": "r²SCAN+U", "program": "dft", "energy_above_hull_meV_per_atom": 13, "magnetic_order": "antiferromagnetic"}, "notes_on_the_results": {"notes": ["Every transition is moved up by 0.60 eV, which makes the least direct gap 3.20 eV, as in HSE06. That is also its band gap, to within 0.02 eV.", "The transition across r²SCAN+U's least direct gap is forbidden or nearly so: its Kane energy 2|p|²/m is under 0.01 eV. The first transition at that point whose mean Kane energy is 1 eV or more lies 2.41 eV higher.", "Direct absorption that is under 1 per μm, but can still matter in a thick piece, begins at the least direct gap of 3.20 eV.", "Some polarisation reaches 1 per μm at 5.30 eV, and at 5.67 eV all of them do, a spread of 0.36 eV. The first polarisation lies at 11° from a and the last at 55° from c, 45° apart. In between, the strongest absorption falls back to 1.4 per μm, at 5.44 eV.", "Sunlight (AM1.5G) offers 1.1 mA/cm² above the band gap of 3.18 eV, of which a film 500 nm thick on a mirror, with no reflection at its front, absorbs 0.0. With only the radiative loss of a perfect absorber with that gap, a film's efficiency would be 0.0%."]}, "run_times": {"this_property": ["HSE06 single point with band energies (40 atoms, 20 k-points, bands at 6 k-points, spin-polarised): 2.1 min on 16 vCPUs (AMD EPYC).", "r²SCAN+U single point with independent-particle optics, 2 runs (40 atoms, 84 k-points, spin-polarised): 70 s (1 k-point for the optics, 79 empty bands) and 58 min (125 empty bands) on 16 vCPUs (AMD EPYC).", "Together these used 16 vCPU-hours."]}}